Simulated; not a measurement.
{"formula": "InGaBi2", "space_group": "I-42d", "property": "band gap", "method": {"name": "HSE06, without phonons or spin–orbit coupling, but for the values that name the coupling", "program": "dft", "known_error": "In our tests HSE06 closed several narrow gaps, of up to 0.3 eV, and an optical one of 0.75 eV. A zero can also be false where the real crystal has a lower symmetry."}, "caution": "The crystal's structure or ground state is in some doubt; see the notes after the results.", "values": {"band_gap_eV": 0.0, "band_gap_with_spin_orbit_eV": 0.0}, "structure": {"cell": {"a": 6.527, "c": 12.965}, "sites": [["In", "4a", 0, 0, 0], ["Ga", "4b", 0, 0, 0.5], ["Bi", "8d", 0.2719, 0.25, 0.125]], "relaxed_in": "r²SCAN+rVV10", "starting_structure": "a calculated one from the Alexandria database"}, "ground_state": {"method": "r²SCAN+rVV10", "program": "dft", "energy_above_hull_meV_per_atom": 6, "band_gap_eV": 0.0, "band_gap_with_spin_orbit_eV": 0.0, "magnetic_order": "none"}, "notes_on_the_results": {"notes": ["The bands touch, cross or nearly do, so any gap is under 0.05 eV.", "The band edges aren't followed once the gap has closed, so how far the bands overlap or have crossed is unknown.", "When HSE06 is made self-consistent with spin–orbit coupling, any gap is still under 0.05 eV.", "The remaining notes are on the crystal's structure and ground state.", "The ground state's bands, in r²SCAN+rVV10, touch or overlap only slightly, and that functional can close a real gap.", "Spin–orbit coupling takes the ground state's density of states at the Fermi level from 0.03 to 0.09 per eV per atom."]}, "run_times": {"this_property": ["HSE06 single point with band energies (8 atoms, 75 k-points, bands at 5 k-points): 1.8 min on 16 vCPUs (AMD EPYC).", "HSE06+SOC single point with band energies (8 atoms, 75 k-points, bands at 2 k-points): 5.0 min on 32 vCPUs (AMD EPYC).", "Together these used 3.2 vCPU-hours."]}}